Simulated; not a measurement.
{"formula": "BaCu2GeS4", "space_group": "P3_121", "property": "relaxed structure and ground state", "method": {"name": "PBE0", "program": "dft", "in_general": "The crystal is relaxed with density functional theory in a plane-wave PAW code, using PBE0, a hybrid functional with a quarter of exact exchange, with spin. DFT starts from a learned potential's guess (PET-MAD or PET-OMat) where that lies near the starting structure, and from the starting structure too where the guess goes far. A few collinear magnetic orders are tried wherever a moment survives, and the relaxation keeps the starting symmetry unless such an order lowers it. All this is at 0 K, for perfectly ordered crystals, without zero-point energy, spin–orbit coupling, a Hubbard U or long-range dispersion forces. Here r²SCAN relaxes each crystal first and searches its magnetic orders. PBE0 then relaxes it again on a coarser k-mesh, and its energy is corrected to the usual mesh by the change that r²SCAN shows between the two. In HSE06, where we tested it, that leaves an error of about 2 meV per atom in an insulator, and up to 20 in a metal. Where both functionals give a crystal no moments and a gap of over 0.15 eV, and r²SCAN shows that the coarser mesh displaces its structure, that is corrected in the same way.", "caveats": ["Here k is in the reciprocal axes of the conventional cell. PBE0 is meant for wide gaps. In our tests, those that it put under 5 eV were 0.5 eV too wide on average, though ZnO's and AgCl's were a little too narrow."]}, "structure": {"cell": {"a": 6.246, "c": 15.545}, "sites": [["Ba", "3a", 0.4357, 0, "1/3"], ["Cu", "6c", 0.0722, 0.4176, 0.4226], ["Ge", "3b", 0.2867, 0, "5/6"], ["S", "6c", 0.0418, 0.523, 0.0538], ["S", "6c", 0.0918, 0.7624, 0.4969]], "relaxed_in": "PBE0", "starting_structure": "a measured one from the Crystallography Open Database", "before_relaxation": {"space_group": "P3_1", "cell": {"a": 6.215, "c": 15.534}, "sites": [["Ba", "3a", 0, 0.4363, 0], ["Cu", "3a", 0.0746, 0.4109, 0.7561], ["Cu", "3a", 0.4083, 0.075, 0.9097], ["Ge", "3a", 0, 0.286, 0.4991], ["S", "3a", 0.0379, 0.5199, 0.3892], ["S", "3a", 0.0931, 0.7626, 0.8316], ["S", "3a", 0.3298, 0.2375, 0.5051], ["S", "3a", 0.5166, 0.037, 0.2816]]}}, "values": {"volume_Å3_per_atom": 21.89, "density_g_per_cm3": 4.41, "formation_energy_eV_per_atom": -0.991, "band_gap_eV": 3.16, "least_direct_gap_eV": 3.17, "magnetic_order": "none"}, "measured": ["Measured at an unlisted temperature, in space group P3_1: a = 6.215 Å and c = 15.534 Å (Zeitschrift für Naturforschung B 34, 386, 1979; COD 7221250). The relaxed volume is 1.1% larger. The relaxed crystal is more symmetric than the measured one: its cell's shape differs by strains of up to 0.3%, and its atoms are displaced by up to 0.07 Å."], "notes_on_the_results": {"notes": ["Relaxed BaCu₂GeS₄: space group P3_121, 24 atoms in the primitive cell, 21.89 Å³ per atom, 4.41 g/cm³", "The crystal began in space group P3_1 with 24 atoms in the primitive cell, and ended within 0.03 Å of this higher symmetry.", "Neighbours: Ba has 8 S at 3.18 to 3.25 Å. Cu has 4 S (2 at 2.35, 1 at 2.39 and 1 at 2.43 Å) [CuS₄, with angles of 96 to 132°]. Ge has 4 S (2 at 2.22 and 2 at 2.23 Å) [GeS₄ tetrahedron, angles 105 to 115°]. S1 has 1 Ge at 2.22 Å, 2 Cu at 2.35 and 2.43 Å and 2 Ba at 3.23 and 3.25 Å. S2 has 1 Ge at 2.23 Å, 2 Cu at 2.35 and 2.39 Å and 2 Ba at 3.18 and 3.21 Å. The shortest Ba–Cu distance is 3.47 Å and Cu–Ge 3.67 Å.", "DFT ends in this structure both from the starting structure and from a learned potential's guess. Those two relaxations were in r²SCAN, from whose result PBE0 went on.", "Formation energy: −0.991 eV per atom, from bcc Ba (space group Im-3m), fcc Cu (space group Fm-3m), Ge (space group Fd-3m) and orthorhombic S₈ (space group Fddd).", "Magnetism: no moments.", "r²SCAN had relaxed the crystal to 21.63 Å³ per atom.", "The first relaxation, in r²SCAN, raised the starting structure's symmetry, so PBE0 began with the higher symmetry.", "Band gap (PBE0): 3.16 eV, indirect, from a point near k = (0, 0, 0.19) to Γ. At their nearest, the two edges' k-points lie 0.08 Å⁻¹ apart. The least direct gap is 3.17 eV, at Γ. On this structure r²SCAN's gap is 1.53 eV, and its least direct gap is 1.54 eV. Here k is in the reciprocal axes of the conventional cell. PBE0 is meant for wide gaps. In our tests, those that it put under 5 eV were 0.5 eV too wide on average, though ZnO's and AgCl's were a little too narrow."], "on_the_method": {"caveats": ["It was published in P3₁, but has P3₁21 within 0.1 Å."]}}, "run_times": {"this_calculation": ["The learned potential PET-MAD, first guess at the structure, which DFT may not use (24 atoms): 11 s on 4 vCPUs (Intel Xeon).", "r²SCAN single point, 2 runs (24 atoms, 32 k-points, spin-polarised): 11 to 16 s each on 16 vCPUs (AMD EPYC).", "r²SCAN single point, 3 runs (24 atoms): from 11 s (9 k-points) to 43 s (72 k-points) on 4 vCPUs (AMD EPYC), summing to 81 s.", "r²SCAN relaxation, 2 runs (24 atoms): 9 s (12 k-points, 4 steps) and 16 s (32 k-points, 7 steps) on 16 vCPUs (AMD EPYC).", "PBE0 relaxation (24 atoms, 9 k-points, 5 steps): 47 s on 16 vCPUs (AMD EPYC).", "r²SCAN single point with band energies, 2 runs (24 atoms, 36 k-points): 9 s (bands at 12 k-points) and 15 s (bands at 33 k-points) on 16 vCPUs (AMD EPYC).", "r²SCAN single point with band energies (24 atoms, 36 k-points, bands at 7 k-points): 26 s on 4 vCPUs (AMD EPYC).", "PBE0 single point with band energies (24 atoms, 36 k-points, bands at 3 k-points): 3.4 min on 16 vCPUs (AMD EPYC).", "Together these used 96 vCPU-minutes."]}}